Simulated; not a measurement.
{"formula": "BaSr2Te3", "space_group": "P-3m1", "property": "dielectric response", "method": {"name": "r²SCAN perturbation theory for the field, and r²SCAN+rVV10 finite displacements for the vibrations, at 0 K", "program": "dft", "known_error": "In our tests against measurements, in r²SCAN, electronic permittivities of main-group and closed-shell compounds were typically 4% too high (65 crystals), and static ones under 20 were 4% off (85, mostly measured at room temperature)."}, "notes": ["The indices and the reflectance, at normal incidence, hold well below the gap and above the vibrations, and the polarisability is by Clausius and Mossotti's relation. A single permittivity is a mean over directions, and the single index and the reflectance follow from the mean electronic permittivity. The principal indices are listed lowest first, and the birefringence is their spread.", "Tensors have x along a and y in the plane of a and b, and a Born tensor is that of the atom at its site's listed position, with a row for each direction of the field. An element's sites are numbered in the structure's order.", "The listed frequencies are harmonic, at Γ and transverse, with each degenerate set given once. Stability away from Γ wasn't calculated.", "The values leave out spin–orbit coupling.", "The remaining notes are on the crystal's structure and ground state.", "The gap in r²SCAN+rVV10 is typically 20 to 30% too narrow, by our tests.", "With spin–orbit coupling a gap in r²SCAN+rVV10 is usually too narrow, so it needn't be nearer the real one than the gap without."], "structure": {"cell": {"a": 4.794, "c": 11.76}, "sites": [["Ba", "1a", 0, 0, 0], ["Sr", "2d", "1/3", "2/3", 0.3389], ["Te", "1b", 0, 0, 0.5], ["Te", "2d", "1/3", "2/3", 0.8218]], "relaxed_in": "r²SCAN+rVV10", "starting_structure": "a calculated one from the Open Quantum Materials Database"}, "values": {"static_permittivity": 10.6, "electronic_permittivity": 5.4, "ionic_permittivity": 5.15, "refractive_index": 2.32, "principal_refractive_indices": [2.323, 2.323, 2.327], "birefringence": 0.004, "reflectance_below_the_gap": 0.159, "electronic_polarisability_Å3_per_formula_unit": 33.2, "static_permittivity_tensor": [[10.5, 0, 0], [0, 10.5, 0], [0, 0, 10.6]], "electronic_permittivity_tensor": [[5.4, 0, 0], [0, 5.4, 0], [0, 0, 5.42]], "born_charges_e": [{"site": "Ba", "mean": 2.52, "tensor": [[2.48, 0, 0], [0, 2.48, 0], [0, 0, 2.59]]}, {"site": "Sr", "mean": 2.37, "tensor": [[2.39, 0, 0], [0, 2.39, 0], [0, 0, 2.34]]}, {"site": "Te1", "mean": -2.38, "tensor": [[-2.4, 0, 0], [0, -2.4, 0], [0, 0, -2.35]]}, {"site": "Te2", "mean": -2.44, "tensor": [[-2.43, 0, 0], [0, -2.43, 0], [0, 0, -2.46]]}], "infrared_active_frequencies_cm-1": [61, 84, 96, 112, 116, 142], "permittivity_that_each_adds": [0.06, 0.06, 0.43, 1.6, 2.94, 0.06], "other_optical_frequencies_cm-1": [65, 88, 108, 153], "highest_polar_longitudinal_frequency_cm-1": 160}, "ground_state": {"method": "r²SCAN+rVV10", "program": "dft", "energy_above_hull_meV_per_atom": 6, "magnetic_order": "none"}, "notes_on_the_results": {"notes": ["Of the 5.15 that the ions add to the mean permittivity, 2.94 comes from the vibration at 116 cm⁻¹ (kinetic energy 57% Sr and 40% Te), 1.60 from that at 112 cm⁻¹ (49% Te, 28% Sr and 23% Ba) and 0.43 from that at 96 cm⁻¹ (60% Te and 37% Ba). The polar vibrations' mean frequency, weighted by what each adds and taken over inverse squares, is 112 cm⁻¹.", "The lowest optical vibration's kinetic energy is 44% Te, 41% Ba and 15% Sr, and the highest one's 78% Sr and 22% Te.", "The structure's symmetry forbids piezoelectricity."]}, "run_times": {"this_property": ["r²SCAN+rVV10 finite-difference Γ-point phonons with their ground state (6 atoms, 72 k-points): 22 s on 16 vCPUs (AMD EPYC).", "r²SCAN DFPT permittivity and Born charges with their ground state (6 atoms, 72 k-points, further k-points of its own for the field's response): 19 s on 4 vCPUs (AMD EPYC).", "Together these used 7.1 vCPU-minutes."]}}